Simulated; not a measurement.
{"formula": "Ba2Cu2O3", "space_group": "C2/m", "property": "surface energy and band edges", "of": {"face": "(1 1 1)", "termination": "O, with Cu at 0.34 Å beneath it as cut"}, "method": {"name": "r²SCAN on a slab, with HSE06 for the band edges that are marked so", "program": "dft", "known_error": "In our tests on ten faces, ionisation energies were on average 0.4 eV off in HSE06 and 0.8 in r²SCAN, and up to 1.1 and 1.7 too low (MgO), and seven faces' affinities 0.3 and 0.4 eV off on average, and up to 0.9 and 1.2; the surface energy is untested."}, "notes": ["The band edges are the crystal's own, and leave out the face's states in the gap.", "The cut breaks 8.3 Ba–O (2.60 to 2.95 Å) bonds per nm², for the two new faces together.", "The slab is bare and stoichiometric. A learned potential (PET-OMat) chose its cut and starting positions, from which r²SCAN relaxed it, with its middle held. A reconstruction may have been missed.", "The remaining notes are on the crystal's structure and ground state.", "r²SCAN binds monovalent Cu in oxides too weakly against divalent Cu and the metal, by about 0.1 eV for each Cu atom in our test against measurement. So it makes Cu₂O unstable against CuO and Cu, though the real one is stable.", "r²SCAN puts Cu's and Ag's filled d levels too high, so such a compound's gap is typically 0.8 to 1.5 eV too narrow, and can close."], "structure": {"cell": {"a": 13.34, "b": 4.073, "c": 5.584, "beta": 103.07}, "sites": [["Ba", "4i", 0.3659, 0, 0.7061], ["Cu", "4i", 0.0839, 0, 0.7866], ["O", "2a", 0, 0, 0], ["O", "4i", 0.17, 0, 0.59]], "relaxed_in": "r²SCAN", "starting_structure": "a calculated one from the Alexandria database", "slab": {"atoms": 42, "thickness_A": 18.4, "surface_cell": {"a": 6.91, "b": 6.97, "gamma": 90.1}}}, "values": {"surface_energy_J_per_m2": 0.39, "ionisation_energy_eV": 3.76, "electron_affinity_eV": 1.59, "ionisation_energy_hse06_eV": 4.66, "electron_affinity_hse06_eV": 1.14, "gap_at_face_eV": 1.9, "filled_surface_states_above_valence_top_eV": 0.27, "tensile_surface_stress_averaged_over_directions_N_per_m": 0.5, "outer_atoms_move_out_from_slab_middle_A": {"O": -0.19}}, "ground_state": {"method": "r²SCAN", "program": "dft", "energy_above_hull_meV_per_atom": 41, "magnetic_order": "none"}, "run_times": {"this_property": ["The learned potential PET-OMat, first guess at the structure, which DFT may not use (7 atoms): 10 s on 4 vCPUs (Intel Xeon).", "The learned potential PET-OMat, screening and relaxations of candidate slabs, 3 runs (at most 128 atoms): from 31 s (1 face) to 4.9 min (14 faces) on 16 vCPUs, summing to 6.8 min.", "r²SCAN relaxation in a fixed cell, 5 runs (cell with vacuum): from 10 s (21 atoms, 12 k-points, 2 steps) to 39 s (28 atoms, 36 k-points, 8 steps) on 16 vCPUs (AMD EPYC), summing to 2.0 min.", "r²SCAN relaxation in a fixed cell (14 atoms, 12 k-points, cell with vacuum, 5 steps): 26 s on 4 vCPUs (AMD EPYC).", "r²SCAN single point, 4 runs (cell with vacuum): from 13 s (21 atoms, 49 k-points) to 21 s (28 atoms, 49 k-points) on 16 vCPUs (AMD EPYC), summing to 66 s.", "r²SCAN single point, 8 runs: from 5 s (7 atoms, 72 k-points) to 23 s (21 atoms, 20 k-points, cell with vacuum) on 4 vCPUs (AMD EPYC), summing to 1.9 min.", "r²SCAN single point with band energies, 3 runs (cell with vacuum): from 20 s (21 atoms, 20 k-points, bands at 33 k-points) to 57 s (28 atoms, 49 k-points, bands at 32 k-points) on 16 vCPUs (AMD EPYC), summing to 1.9 min.", "r²SCAN single point with band energies, 2 runs (7 atoms, bands at 1 k-point): 8 s (60 k-points) and 10 s (72 k-points) on 4 vCPUs (AMD EPYC).", "HSE06 single point with band energies (7 atoms, 72 k-points, bands at 5 k-points): 14 s on 16 vCPUs (AMD EPYC).", "HSE06 single point, 3 runs (cell with vacuum): from 17 s (14 atoms, 9 k-points) to 47 s (21 atoms, 16 k-points) on 16 vCPUs (AMD EPYC), summing to 94 s.", "Together these used 3.8 vCPU-hours.", "These runs were for 3 cuts of its faces together."]}}